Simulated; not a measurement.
{"formula": "Ba2SrAlO", "space_group": "P4/mmm", "property": "magnetic ground state among collinear orders", "method": {"name": "r²SCAN+rVV10", "program": "dft", "known_error": "On metals with no moment on V to Ni or in an f shell in our tests, it told rightly whether a magnet has a net moment or is an antiferromagnet in 4 of 7, gave moments to 7 of 18 that have no magnetic order, and made weak magnets' moments several times too large. Its competing phases and elements may have used any of our builds. Put on one zero, their energies agreed within 0.13 meV per atom in nine of ten, but about one magnetic run in fifty ended in another state."}, "notes": ["The moments are spins alone, and a site's is that within a sphere whose radius is about 0.4 of its atom's shortest bond.", "r²SCAN+rVV10 can give a metal moments that are too large, or that the real one lacks, and can choose the wrong order."], "caution": "Some of these results are doubtful; see the notes after them.", "values": {"magnetic_order": "antiferromagnetic", "kind_of_order_is_decided_in_this_method": true, "net_moment_μB_per_formula_unit": 0.0, "site_moments_μB": {"Al": [0.27, -0.27]}, "list_of_orders": [{"order": "the ground state's order (spins opposed in all of the Al–Al pairs at 5.08 Å and none at 5.49 Å)", "energy_meV_per_magnetic_atom": -35}, {"order": "spins opposed in all of the Al–Al pairs at 5.08 Å and all at 5.49 Å", "energy_meV_per_magnetic_atom": -9.4}, {"order": "spins opposed in all of the Al–Al pairs at 5.08 Å and half at 5.49 Å", "energy_meV_per_magnetic_atom": -4.8}, {"order": "spins opposed in none of the Al–Al pairs at 5.08 Å and half at 5.49 Å", "energy_meV_per_magnetic_atom": -4.2}, {"order": "parallel spins", "energy_meV_per_magnetic_atom": 0}]}, "structure": {"cell": {"a": 5.519, "c": 5.034}, "sites": [["Ba", "2e", 0, 0.5, 0.5], ["Sr", "1a", 0, 0, 0], ["Al", "1c", 0.5, 0.5, 0], ["O", "1b", 0, 0, 0.5]], "relaxed_in": "r²SCAN+rVV10", "starting_structure": "a calculated one from the Alexandria database"}, "ground_state": {"method": "r²SCAN+rVV10", "program": "dft", "energy_above_hull_meV_per_atom": 65}, "notes_on_the_results": {"notes": ["By their coarse meshes of k-points, the list's energies can be several meV off.", "Spins are opposed in all of the Al–Al pairs at 5.03 Å and in none at 5.52 Å. The spins form alternating (001) layers, 5.0 Å apart.", "This is the lowest state found from seven collinear starts. The list's distances and energies, per Al, are from rougher runs with fewer k-points, on the structure relaxed from parallel spins. With the two compared states relaxed and with the full k-points, this state lies 37 meV per Al below parallel spins. The list leaves out further states, from +3.8 up."]}}